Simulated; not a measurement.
{"material": "amorphous Si₀.₆Ta₀.₄O₁.₆N₀.₄ on monolayer WS₂", "family": "amorphous insulators on monolayer channels", "design": {"channel": "WS2", "host": "Si", "guest": "Ta", "share": 0.4, "nitrogen": 0.2}, "what": "one periodic stack of amorphous Si₀.₆Ta₀.₄O₁.₆N₀.₄ and monolayer WS₂, with two interfaces", "formula": "Ta16W12H8N16O68S24Si24", "method": "A stack is periodic, with one perfect trigonal prismatic sheet of 12 formula units between the two faces of a film of the insulator. The film was melted and quenched alone by the learned potential PET-MAD, with every mass set to 25 u, and four hydrogens on each face, which extra anions balance (two H₂O in an oxide). Restraints kept it within 21 Å, the anions apart, and each hydrogen on an anion near its face. That potential, with D3's dispersion, laid the sheet on the film and set the stack's height. Then r²SCAN+rVV10 relaxed its atoms for up to about eight steps at Γ, and r²SCAN at one other k-point lined up the sheet and the film's middle by the potentials at their atoms. The insulator's edges are medians over 6 cells of the glass alone, which PET-MAD quenched and r²SCAN relaxed. They are from PBE0 with 1/ε∞ of exact exchange, in one snapshot of PET-MAD's zero-point and 300 K vibrations. The sheet is cut from the 2H crystal, as r²SCAN+rVV10 relaxes that. Its edges are the free sheet's in HSE06, each moved as spin–orbit coupling moves r²SCAN's. The code is our DFT code, but for the crystal, the spin–orbit shifts and the glass's ε∞, which are VASP's.", "check_against_measurements": {"summary": "This method failed its check, against 20 barriers for holes by photoemission on MoS₂ and WS₂ of one or more layers. A change of insulator was 1.31 eV off (root mean square), where 0.5 was allowed and predicting no change gives 1.28. The values were 1.0 eV off, and the worst, one each of TiO₂ and ZnO, 2.5 eV. Three changes of channel on silica were 0.95 eV off, against 0.57. Six conduction edges by internal photoemission were from 0.4 eV too low to 1.4 eV too high. These figures are from before hydrogen was tethered to the anions in the melt. The channel's gap, which the barrier for electrons subtracts, is unchecked, as are the density, the permittivity and the bonds.", "properties": {}}, "caveats": ["The barriers rest on the dipoles of the film's faces, which the potential and the assumed amount of hydrogen set, and the standard errors leave that out. The potential feels no long-range field, and nothing keeps a film unpolarised. So a stack's barriers are for the film's middle, between faces whose own can differ by 2 eV. An insulator that is grown on a sheet may meet it quite differently, and its screening of the sheet's gap isn't included.", "A stack has a gap if r²SCAN gives it over 0.3 eV at its one k-point. The others are averaged in, and the mean is unsound if they are the majority.", "By our own rule, a cell is partly crystallised if its cations' strongest Bragg peak is over half a perfect crystal's. Glassy ones have 0.15 to 0.4 of it, and some lie between.", "The hybrid's gaps of these glasses can miss those of real films by about 2 eV either way. Silica's is 9.9 eV against a measured 8.9 (Afanas'ev and Stesmans, 2000).", "The quick quench leaves defects in some films, such as molecules of water, or silicon with under four anions."], "against_photoemission": "This very pair wasn't compared. In the check's SiO₂ on monolayer WS₂, the barrier for holes is 0.97 eV above one group's measured value. In the check's SiO₂ on multilayer WS₂, the insulator's conduction edge over the channel's valence edge is 0.59 eV above one group's measured value, and the barrier for holes is 0.85 eV above one group's measured value. Nitrogen moves the valence edge, and this design may miss by another amount.", "this_stack": {"electron_barrier_ev": 1.608, "hole_barrier_ev": 1.769, "r2scan_gap_at_one_k_point_ev": 1.805}, "mean_of_all_stacks": {"electron_barrier_ev": 1.044, "hole_barrier_ev": 2.334, "percent_with_a_gap": 81.25}, "partly_crystallised": false, "strongest_bragg_peak_of_the_cations": 0.2, "closest_pair_across_without_hydrogen": {"atoms": "S–O", "angstrom": 2.97}, "hydrogens_on_no_anion": 0, "oxygens_with_two_or_more_hydrogens": 0, "silicons_with_under_four_anions": 0, "quench_ps": 13.8, "structure_from_learned_potential": {"lattice_angstrom": [[10.97, 0.0, 0.0], [-5.485, 9.5, 0.0], [0.0, 0.0, 27.547]], "sites_fractional": [["W", 0.1547, 0.6608, 0.0534], ["S", 0.8219, 0.3278, 0.9968], ["S", 0.8216, 0.3256, 0.11], ["W", 0.3213, 0.9939, 0.0535], ["S", 0.9879, 0.6603, 0.9968], ["S", 0.9889, 0.6619, 0.1105], ["W", 0.1549, 0.1608, 0.0531], ["S", 0.8215, 0.8266, 0.9963], ["S", 0.8208, 0.8287, 0.1091], ["W", 0.3217, 0.4941, 0.0531], ["S", 0.9886, 0.1609, 0.9961], ["S", 0.9877, 0.1602, 0.1092], ["W", 0.487, 0.8267, 0.0524], ["S", 0.1549, 0.4942, 0.9965], ["S", 0.1546, 0.4937, 0.1099], ["W", 0.4872, 0.3262, 0.054], ["S", 0.1545, 0.9935, 0.9967], ["S", 0.1541, 0.9941, 0.11], ["W", 0.6545, 0.6616, 0.0534], ["S", 0.3227, 0.3275, 0.9966], ["S", 0.3209, 0.3275, 0.1101], ["W", 0.8212, 0.9941, 0.0525], ["S", 0.4884, 0.6599, 0.9961], ["S", 0.4881, 0.6617, 0.1096], ["W", 0.6544, 0.1605, 0.053], ["S", 0.3202, 0.8274, 0.9963], ["S", 0.322, 0.8274, 0.1097], ["W", 0.8233, 0.4941, 0.0541], ["S", 0.488, 0.1613, 0.9968], ["S", 0.4886, 0.1603, 0.1102], ["W", 0.988, 0.827, 0.0533], ["S", 0.6556, 0.4936, 0.9986], ["S", 0.655, 0.4949, 0.1102], ["W", 0.9886, 0.3272, 0.0531], ["S", 0.6546, 0.9945, 0.9958], ["S", 0.6532, 0.993, 0.1085], ["Si", 0.2337, 0.8091, 0.7261], ["O", 0.0721, 0.0703, 0.58], ["N", 0.6171, 0.8544, 0.7702], ["Ta", 0.1993, 0.5639, 0.8114], ["Ta", 0.7032, 0.5427, 0.8453], ["O", 0.5388, 0.9625, 0.3349], ["Si", 0.3257, 0.6994, 0.6373], ["Si", 0.855, 0.7356, 0.4868], ["O", 0.4388, 0.69, 0.3207], ["O", 0.2955, 0.6178, 0.3986], ["Ta", 0.0711, 0.9161, 0.5474], ["O", 0.8741, 0.8682, 0.7525], ["Si", 0.613, 0.2253, 0.5617], ["N", 0.2198, 0.216, 0.3214], ["O", 0.2636, 0.5113, 0.4899], ["O", 0.7077, 0.4185, 0.8005], ["Si", 0.3153, 0.4189, 0.5216], ["O", 0.4702, 0.7848, 0.609], ["N", 0.2068, 0.9989, 0.4995], ["O", 0.9018, 0.2757, 0.2556], ["O", 0.6841, 0.7448, 0.2833], ["O", 0.9881, 0.0025, 0.3987], ["O", 0.2874, 0.3321, 0.6999], ["O", 0.7238, 0.8243, 0.3817], ["O", 0.0546, 0.5271, 0.4365], ["O", 0.0959, 0.6097, 0.8509], ["O", 0.8921, 0.957, 0.6613], ["O", 0.9446, 0.5194, 0.6394], ["O", 0.5729, 0.3333, 0.5339], ["O", 0.7207, 0.5553, 0.5839], ["O", 0.6813, 0.4832, 0.3851], ["O", 0.7681, 0.3466, 0.7179], ["O", 0.7452, 0.1017, 0.4441], ["O", 0.9668, 0.7223, 0.5226], ["O", 0.3512, 0.1991, 0.6194], ["Si", 0.3135, 0.1339, 0.3327], ["Ta", 0.6813, 0.3969, 0.3297], ["O", 0.5774, 0.4325, 0.8936], ["O", 0.7273, 0.5176, 0.2766], ["Ta", 0.3644, 0.0509, 0.6304], ["N", 0.0363, 0.7335, 0.2624], ["O", 0.233, 0.6891, 0.7614], ["O", 0.3279, 0.3062, 0.4863], ["O", 0.1534, 0.4316, 0.7506], ["Ta", 0.7615, 0.4367, 0.6613], ["O", 0.3181, 0.5746, 0.671], ["O", 0.8852, 0.892, 0.5049], ["Ta", 0.9899, 0.2262, 0.7794], ["Si", 0.8809, 0.8365, 0.3869], ["N", 0.0635, 0.7483, 0.708], ["O", 0.9655, 0.1914, 0.5332], ["Ta", 0.3405, 0.1483, 0.4614], ["O", 0.7772, 0.3646, 0.4445], ["O", 0.6979, 0.5992, 0.4935], ["O", 0.5951, 0.1531, 0.7769], ["N", 0.8967, 0.7231, 0.4271], ["O", 0.3333, 0.9467, 0.7597], ["Si", 0.247, 0.1889, 0.7303], ["Si", 0.7754, 0.1081, 0.2491], ["O", 0.1207, 0.3637, 0.8401], ["Si", 0.5796, 0.1103, 0.311], ["O", 0.2284, 0.749, 0.3301], ["Ta", 0.8655, 0.7222, 0.2715], ["Si", 0.284, 0.6418, 0.3409], ["Si", 0.5201, 0.6863, 0.7925], ["O", 0.1995, 0.8972, 0.5947], ["O", 0.2776, 0.1275, 0.3947], ["O", 0.1634, 0.3475, 0.4173], ["Ta", 0.8918, 0.5355, 0.4126], ["O", 0.6611, 0.9175, 0.5448], ["O", 0.2105, 0.3517, 0.5681], ["Si", 0.8634, 0.0847, 0.6626], ["O", 0.6246, 0.1074, 0.2532], ["O", 0.9841, 0.2172, 0.6308], ["O", 0.6794, 0.2958, 0.6133], ["O", 0.2384, 0.9781, 0.3097], ["Si", 0.2024, 0.8288, 0.2838], ["O", 0.3895, 0.6565, 0.8314], ["Ta", 0.7894, 0.0691, 0.5079], ["Si", 0.2981, 0.4766, 0.7163], ["O", 0.6901, 0.7632, 0.6101], ["Si", 0.6355, 0.8714, 0.6018], ["Si", 0.0652, 0.2124, 0.5811], ["O", 0.4851, 0.0716, 0.5776], ["N", 0.1699, 0.04, 0.6979], ["N", 0.5062, 0.1453, 0.4531], ["O", 0.8829, 0.8444, 0.217], ["O", 0.1912, 0.6383, 0.6016], ["O", 0.8724, 0.0571, 0.8136], ["N", 0.3146, 0.8583, 0.237], ["O", 0.9186, 0.8034, 0.3342], ["Si", 0.1916, 0.5005, 0.437], ["Si", 0.6118, 0.4976, 0.5387], ["N", 0.8638, 0.1115, 0.7253], ["Ta", 0.0869, 0.7147, 0.6367], ["O", 0.4305, 0.5641, 0.7529], ["N", 0.4931, 0.206, 0.3213], ["O", 0.7983, 0.0459, 0.1994], ["Si", 0.7972, 0.9576, 0.7646], ["Si", 0.7398, 0.3054, 0.7742], ["O", 0.7107, 0.0162, 0.6344], ["O", 0.1567, 0.491, 0.3171], ["O", 0.8814, 0.3182, 0.7968], ["Si", 0.6746, 0.2024, 0.4613], ["O", 0.3913, 0.2114, 0.7566], ["O", 0.9629, 0.2251, 0.3532], ["Ta", 0.9624, 0.3639, 0.3167], ["N", 0.7138, 0.1915, 0.5227], ["O", 0.8741, 0.6412, 0.8691], ["O", 0.6318, 0.6555, 0.82], ["O", 0.1406, 0.1869, 0.7729], ["O", 0.775, 0.0137, 0.2941], ["Si", 0.4521, 0.1062, 0.7449], ["O", 0.4851, 0.11, 0.6878], ["N", 0.726, 0.5824, 0.6766], ["N", 0.2966, 0.8171, 0.6694], ["N", 0.9021, 0.491, 0.3467], ["Ta", 0.9905, 0.8816, 0.6963], ["Ta", 0.1098, 0.1895, 0.3751], ["O", 0.472, 0.5108, 0.5448], ["Si", 0.7704, 0.6798, 0.6251], ["Ta", 0.6325, 0.8389, 0.3249], ["O", 0.733, 0.2434, 0.3315], ["N", 0.9516, 0.7838, 0.6245], ["H", 0.276, 0.8163, 0.2041], ["H", 0.9698, 0.8772, 0.1995], ["H", 0.8191, 0.9695, 0.2043], ["H", 0.4166, 0.9337, 0.2351], ["H", 0.1862, 0.3339, 0.8502], ["H", 0.5911, 0.4376, 0.9289], ["H", 0.5658, 0.9097, 0.767], ["H", 0.0159, 0.6261, 0.8594]]}, "structure_after_r2scan": {"lattice_angstrom": [[10.97, 0.0, 0.0], [-5.485, 9.5, 0.0], [0.0, 0.0, 27.547]], "sites_fractional": [["W", 0.0907, 0.6734, 0.0496], ["S", 0.7574, 0.3406, 0.9931], ["S", 0.758, 0.3391, 0.1071], ["W", 0.2575, 0.0068, 0.0497], ["S", 0.9232, 0.6726, 0.993], ["S", 0.9252, 0.6741, 0.1071], ["W", 0.0907, 0.1737, 0.0494], ["S", 0.7572, 0.8398, 0.9926], ["S", 0.7573, 0.8411, 0.1063], ["W", 0.2577, 0.507, 0.0497], ["S", 0.9245, 0.174, 0.9923], ["S", 0.9248, 0.1742, 0.1061], ["W", 0.4241, 0.8402, 0.0494], ["S", 0.0913, 0.5071, 0.9925], ["S", 0.091, 0.5069, 0.1067], ["W", 0.4233, 0.339, 0.0504], ["S", 0.0905, 0.0062, 0.9927], ["S", 0.0905, 0.0069, 0.1066], ["W", 0.5907, 0.6746, 0.0501], ["S", 0.2582, 0.3403, 0.9928], ["S", 0.2565, 0.3398, 0.1069], ["W", 0.7577, 0.0074, 0.0494], ["S", 0.4243, 0.6735, 0.9927], ["S", 0.4238, 0.6741, 0.1069], ["W", 0.5905, 0.1733, 0.0499], ["S", 0.2571, 0.8402, 0.9925], ["S", 0.2575, 0.84, 0.1064], ["W", 0.7583, 0.5068, 0.0507], ["S", 0.4242, 0.1737, 0.9929], ["S", 0.4238, 0.1725, 0.1071], ["W", 0.9237, 0.8397, 0.0497], ["S", 0.5908, 0.5067, 0.9948], ["S", 0.5906, 0.5072, 0.1074], ["W", 0.9246, 0.3404, 0.0495], ["S", 0.5907, 0.0074, 0.9925], ["S", 0.5908, 0.0065, 0.1065], ["Si", 0.2773, 0.8178, 0.7311], ["O", 0.0779, 0.0678, 0.5717], ["N", 0.6553, 0.8656, 0.7688], ["Ta", 0.259, 0.5731, 0.8146], ["Ta", 0.7684, 0.568, 0.8412], ["O", 0.5352, 0.9475, 0.3336], ["Si", 0.358, 0.7032, 0.6395], ["Si", 0.8391, 0.7375, 0.4813], ["O", 0.4315, 0.6746, 0.3162], ["O", 0.291, 0.6022, 0.3944], ["Ta", 0.1126, 0.9248, 0.5531], ["O", 0.9065, 0.8733, 0.748], ["Si", 0.6326, 0.2132, 0.5635], ["N", 0.2287, 0.2142, 0.3231], ["O", 0.2783, 0.5096, 0.4854], ["O", 0.7638, 0.4346, 0.7988], ["Si", 0.3245, 0.4122, 0.5167], ["O", 0.5039, 0.7814, 0.6111], ["N", 0.2371, 0.9901, 0.5029], ["O", 0.8931, 0.2561, 0.2524], ["O", 0.6783, 0.727, 0.281], ["O", 0.9885, 0.9914, 0.3945], ["O", 0.3342, 0.3418, 0.7057], ["O", 0.7208, 0.8101, 0.3784], ["O", 0.059, 0.5249, 0.4384], ["O", 0.1536, 0.6099, 0.8569], ["O", 0.9695, 0.001, 0.6592], ["O", 0.9804, 0.5168, 0.6527], ["O", 0.594, 0.3291, 0.5396], ["O", 0.7269, 0.5804, 0.5832], ["O", 0.6817, 0.4659, 0.3885], ["O", 0.824, 0.3291, 0.7238], ["O", 0.7428, 0.0807, 0.4425], ["O", 0.9547, 0.7706, 0.5248], ["O", 0.3746, 0.219, 0.617], ["Si", 0.3125, 0.1208, 0.332], ["Ta", 0.6798, 0.3821, 0.3318], ["O", 0.65, 0.4607, 0.8911], ["O", 0.7265, 0.5002, 0.2779], ["Ta", 0.3818, 0.0766, 0.64], ["N", 0.0317, 0.722, 0.2598], ["O", 0.2725, 0.6972, 0.7672], ["O", 0.3338, 0.2954, 0.4825], ["O", 0.1856, 0.4324, 0.7538], ["Ta", 0.7889, 0.3983, 0.6661], ["O", 0.3432, 0.5701, 0.6716], ["O", 0.8129, 0.8724, 0.4817], ["Ta", 0.0294, 0.2282, 0.7847], ["Si", 0.8791, 0.8248, 0.3836], ["N", 0.1075, 0.7679, 0.7162], ["O", 0.9668, 0.1785, 0.5226], ["Ta", 0.3493, 0.1383, 0.4582], ["O", 0.7873, 0.3488, 0.4487], ["O", 0.7077, 0.5789, 0.4918], ["O", 0.6344, 0.163, 0.7835], ["N", 0.8972, 0.7167, 0.4256], ["O", 0.3874, 0.9593, 0.7604], ["Si", 0.2901, 0.1961, 0.7351], ["Si", 0.7645, 0.0897, 0.2461], ["O", 0.1806, 0.3702, 0.8402], ["Si", 0.5754, 0.0951, 0.3097], ["O", 0.2238, 0.738, 0.3285], ["Ta", 0.8584, 0.7049, 0.2686], ["Si", 0.2775, 0.628, 0.337], ["Si", 0.5653, 0.702, 0.7944], ["O", 0.2178, 0.9064, 0.607], ["O", 0.274, 0.1057, 0.3936], ["O", 0.1504, 0.334, 0.4174], ["Ta", 0.8872, 0.5203, 0.4152], ["O", 0.7351, 0.93, 0.5647], ["O", 0.2108, 0.3453, 0.5611], ["Si", 0.9011, 0.0984, 0.6647], ["O", 0.6151, 0.0906, 0.2514], ["O", 0.9865, 0.2184, 0.6222], ["O", 0.7416, 0.2997, 0.6071], ["O", 0.2341, 0.9679, 0.3068], ["Si", 0.1978, 0.8166, 0.2819], ["O", 0.4479, 0.6798, 0.8371], ["Ta", 0.7894, 0.0314, 0.5047], ["Si", 0.3292, 0.4808, 0.7188], ["O", 0.7135, 0.7593, 0.6419], ["Si", 0.6712, 0.8673, 0.6175], ["Si", 0.0625, 0.2078, 0.5718], ["O", 0.5051, 0.0783, 0.5909], ["N", 0.2306, 0.0532, 0.6984], ["N", 0.516, 0.1451, 0.4482], ["O", 0.8681, 0.8189, 0.2119], ["O", 0.2216, 0.6508, 0.6045], ["O", 0.9107, 0.0526, 0.8145], ["N", 0.3107, 0.8406, 0.2357], ["O", 0.9137, 0.7883, 0.3309], ["Si", 0.1911, 0.4927, 0.4354], ["Si", 0.6226, 0.4905, 0.54], ["N", 0.9101, 0.1255, 0.7279], ["Ta", 0.114, 0.7094, 0.6464], ["O", 0.4513, 0.5775, 0.7585], ["N", 0.4921, 0.1914, 0.3221], ["O", 0.7769, 0.0219, 0.1958], ["Si", 0.8349, 0.9667, 0.7634], ["Si", 0.7864, 0.3074, 0.7802], ["O", 0.7326, 0.0056, 0.6532], ["O", 0.1489, 0.4784, 0.313], ["O", 0.9173, 0.3115, 0.8082], ["Si", 0.6792, 0.1825, 0.4619], ["O", 0.4262, 0.2172, 0.7663], ["O", 0.9612, 0.2081, 0.3487], ["Ta", 0.9551, 0.3457, 0.3138], ["N", 0.6963, 0.1481, 0.5217], ["O", 0.9431, 0.6698, 0.8613], ["O", 0.6832, 0.6692, 0.8147], ["O", 0.1707, 0.178, 0.7735], ["O", 0.7678, 0.9952, 0.2905], ["Si", 0.4971, 0.1243, 0.7499], ["O", 0.5333, 0.1567, 0.692], ["N", 0.7291, 0.5247, 0.6767], ["N", 0.332, 0.8151, 0.6746], ["N", 0.8981, 0.4699, 0.3501], ["Ta", 0.0359, 0.8989, 0.6965], ["Ta", 0.1092, 0.1805, 0.3743], ["O", 0.4785, 0.4985, 0.5419], ["Si", 0.7786, 0.6552, 0.6356], ["Ta", 0.6261, 0.8218, 0.3223], ["O", 0.7313, 0.2286, 0.3287], ["N", 0.9631, 0.7629, 0.6378], ["H", 0.2682, 0.8092, 0.2025], ["H", 0.955, 0.8522, 0.1943], ["H", 0.8016, 0.9483, 0.2006], ["H", 0.414, 0.9125, 0.234], ["H", 0.1653, 0.3481, 0.8744], ["H", 0.6417, 0.4708, 0.9258], ["H", 0.6015, 0.9173, 0.7624], ["H", 0.0782, 0.6362, 0.86]]}, "definitions": "The barrier for holes is the channel's valence edge less the insulator's, and that for electrons is the insulator's conduction edge less the channel's. By our own rule, the glass's valence edge passes over one filled level for every 20 anions, which in oxides usually puts it 0.2 to 0.7 eV under the highest, and with nitrogen can put it further. Its conduction edge passes over up to as many empty levels that are spread over fewer than ten atoms.", "run_times": ["r²SCAN and HSE06 on the channel in our DFT code, 2 runs (3 to 12 atoms): 22 to 28 s each on 16 vCPUs (AMD EPYC, Intel Xeon).", "melt, quench and vibrations of the glass with PET-MAD, 6 runs (105 atoms): 845 to 952 s each on 4 vCPUs (Intel Xeon).", "r²SCAN relaxation of the glass in our DFT code, 6 runs (105 atoms): 141 to 367 s each on 16 vCPUs (AMD EPYC, Intel Xeon).", "levels of the glass in our DFT code, once with HSE06 and twice with dielectric-dependent PBE0, 6 runs (105 atoms): 187 to 433 s each on 16 vCPUs (AMD EPYC, Intel Xeon).", "melt and quench of the film with PET-MAD, 16 runs (132 atoms): 909 to 2,405 s each on 4 vCPUs (AMD EPYC, Intel Xeon).", "relaxation of the sheet on the film with PET-MAD and D3, 16 runs (168 atoms): 237 to 1,228 s each on 4 vCPUs (AMD EPYC, Intel Xeon).", "r²SCAN+rVV10 relaxation of the stack in our DFT code, 16 runs (168 atoms): 63 to 163 s each on 16 vCPUs (AMD EPYC, Intel Xeon)."]}